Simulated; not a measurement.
{"formula": "MgTa2Ir3Sb3", "space_group": "Cc", "property": "relaxed structure and formation energy", "method": {"name": "r²SCAN", "program": "dft", "known_error": "On compounds other than oxides and halides in our tests, it missed measured formation enthalpies by 0.06 eV per atom and volumes by 1.6% on average. Its competing phases and elements may have used any of our builds. Put on one zero, their energies agreed within 0.13 meV per atom in nine of ten, but about one magnetic run in fifty ended in another state."}, "notes": ["A learned potential took the relaxation's first steps, and DFT finished it. No distortion of lower symmetry was looked for, except any that an order of spins or orbitals brings, so the crystal may be unstable against one.", "The values with spin–orbit coupling rest on a further run, with no atom moved. All the others leave it out.", "The hull is built from a list of measured and predicted phases of these elements, in the same method. Most of those were relaxed by a learned potential and then loosely by DFT, which in a few left the potential's cell as it was.", "In our tests the cohesive energies of 22 transition metals missed by 0.4 eV per atom on average, and a compound carries its elements' errors in proportion.", "A label such as Ta1 counts that element's sites, in the structure's order.", "Our list of phases has no other structure of this formula, so none was compared."], "caution": "Some of these results are doubtful; see the notes after them.", "values": {"formation_energy_eV_per_atom": -0.657, "energy_above_hull_meV_per_atom": 0, "cohesive_energy_eV_per_atom": 5.84, "band_gap_eV": 1.08, "gap_is_direct": false, "least_direct_gap_eV": 1.1, "density_g_per_cm3": 12.27, "volume_Å3_per_atom": 19.97, "magnetic_order": "none", "formation_energy_with_spin_orbit_eV_per_atom": -0.649, "band_gap_with_spin_orbit_eV": 0.98, "least_direct_gap_with_spin_orbit_eV": 1.09, "dimensions_of_bonding": 3, "is_polar": true, "nearest_neighbours_Å": {"Ta–Ir": 2.58, "Ir–Sb": 2.64, "Mg–Ir": 2.77}, "neighbours": {"Mg": "4 Ir at 2.77 to 2.85 Å and 6 Sb at 3.00 to 3.09 Å", "Ta1 and Ta2": "4 Ir at 2.58 to 2.65 Å and 6 Sb at 3.08 to 3.22 Å", "Ir1": "2 Ta at 2.58 and 2.59 Å, 4 Sb (2 at 2.64, 1 at 2.71 and 1 at 2.72 Å) and 2 Mg at 2.77 and 2.83 Å", "Ir2 and Ir3": "3 Ta at 2.63 to 2.65 Å, 4 Sb at 2.65 to 2.74 Å and 1 Mg at 2.82 to 2.85 Å", "Sb1 and Sb2": "4 Ir at 2.64 to 2.74 Å, 2 Mg at 3.02 to 3.09 Å and 4 Ta at 3.08 to 3.20 Å", "Sb3": "4 Ir at 2.64 to 2.72 Å, 2 Mg at 3.00 and 3.05 Å and 4 Ta at 3.09 to 3.22 Å"}, "lowest_mixture_of_other_formulas": [{"formula": "Ta4Ir5Sb5", "space_group": "I-4", "share_of_atoms": 0.678, "formation_energy_eV_per_atom": -0.583, "structure_is_from": "OQMD"}, {"formula": "Mg3Sb2", "space_group": "Ia-3", "share_of_atoms": 0.185, "formation_energy_eV_per_atom": -0.517, "structure_is_from": "the Materials Project"}, {"formula": "TaIr3", "space_group": "Pm-3m", "share_of_atoms": 0.114, "formation_energy_eV_per_atom": -0.751, "structure_is_from": "the Materials Project"}, {"formula": "IrSb3", "space_group": "Im-3", "share_of_atoms": 0.023, "formation_energy_eV_per_atom": -0.403, "structure_is_from": "the Materials Project"}], "energy_above_that_mixture_meV_per_atom": -71}, "structure": {"cell": {"a": 7.608, "b": 13.17, "c": 7.614, "beta": 109.51}, "sites": [["Mg", "4a", 0, 0.0856, 0], ["Ta", "4a", 0.0027, 0.2517, 0.5052], ["Ta", "4a", 0.0048, 0.4168, 0.0051], ["Ir", "4a", 0.3644, 0.4065, 0.1145], ["Ir", "4a", 0.3721, 0.2402, 0.6373], ["Ir", "4a", 0.3969, 0.0833, 0.1368], ["Sb", "4a", 0.2417, 0.0774, 0.7565], ["Sb", "4a", 0.2508, 0.2468, 0.2578], ["Sb", "4a", 0.2662, 0.4198, 0.7488]], "relaxed_in": "r²SCAN", "before_relaxation": {"source": "a calculated one from the Open Quantum Materials Database", "space_group": "Cc", "cell": {"a": 7.655, "b": 13.25, "c": 7.655, "beta": 109.52}, "sites": [["Mg", "4a", 0, 0.0852, 0], ["Ta", "4a", 0.0023, 0.2516, 0.5046], ["Ta", "4a", 0.0037, 0.4169, 0.0046], ["Ir", "4a", 0.3642, 0.4068, 0.1146], ["Ir", "4a", 0.3716, 0.2406, 0.6364], ["Ir", "4a", 0.3956, 0.0834, 0.136], ["Sb", "4a", 0.2412, 0.0774, 0.7559], ["Sb", "4a", 0.25, 0.2468, 0.257], ["Sb", "4a", 0.2655, 0.4198, 0.7478]]}}, "notes_on_the_results": {"notes": ["The formation energy is relative to hcp Mg, bcc Ta, fcc Ir and rhombohedral Sb.", "The Mg₃Sb₂ in the mixture lies 21 meV per atom below its usual form, which is in space group P-3m1 (COD 1539534).", "The relaxed crystal is itself among the listed phases, one from OQMD.", "No moments survive from a start with parallel spins.", "The band gap is indirect, from a point near k = (0.54, 0.3, −0.04) to the zone-boundary point k = (0, 1, 0). The least direct gap lies at the zone-boundary point k = (0, 1, 0). Here k is in the reciprocal axes of the conventional cell.", "Without spin–orbit coupling, a narrow gap in r²SCAN of a compound of Sb, Te, Hg or Tl can be too wide as well as too narrow."]}, "run_times": {"relaxation_and_ground_state": ["The learned potential PET-MAD, first guess at the structure, which DFT may not use (18 atoms): 11 s on 4 vCPUs (Intel Xeon).", "r²SCAN single point, 2 runs (18 atoms, 3×3×3 k-mesh): 18 s and 36 s (spin-polarised) on 4 vCPUs (AMD EPYC).", "r²SCAN single point (18 atoms, 96 k-points): 15 s on 16 vCPUs (AMD EPYC).", "r²SCAN relaxation (18 atoms, 3×3×3 k-mesh, 4 steps): 9 s on 16 vCPUs (AMD EPYC).", "r²SCAN single point with band energies, 2 runs (18 atoms, 3×3×3 k-mesh): 12 s (bands at 30 k-points) and 22 s (bands at 72 k-points) on 16 vCPUs (AMD EPYC).", "r²SCAN single point with band energies, 2 runs (18 atoms, 3×3×3 k-mesh): 26 s (bands at 15 k-points) and 42 s (bands at 25 k-points) on 4 vCPUs (AMD EPYC).", "r²SCAN+SOC single point with band energies (18 atoms, 3×3×3 k-mesh, bands at 10 k-points): 27 s on 16 vCPUs (AMD EPYC).", "Together these used 32 vCPU-minutes."]}}